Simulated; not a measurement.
{"series": "Loss of an alkene from NEtMe in MH(NEtMe), in the gas", "what_changes": "the central atom, M", "about": "These values are gathered from the members' own records, and the series may have further members that aren't given here. A pair of members is compared in the methods that have both. The methods disagree on it if two put it in opposite orders, each by more than any stated margin, and it's otherwise too close to tell if one is within that margin. Signs are counted likewise. A percentage is null where the mean size is within the margin. Agreement between methods doesn't show that they're right.", "quantities": [{"quantity": "the reaction's enthalpy at 298 K, in kJ/mol", "methods_and_checks": ["Single points, in Gaussian bases, on PBE0-D3(BJ) structures, with shared vibrational and spin–orbit terms. CCSD(T) is in a triple-zeta basis, with MP2's correction to quadruple zeta. A member may never have been made. The check that follows covers only the members that are marked as within it. On 16 measured enthalpies of reductive elimination (of H2, CH4, SiH4 or a halogen, mostly from groups 13 and 14), ωB97M-V is off by a mean of 11 kJ/mol (3.7%), and passes the marks that were set beforehand."], "members": [{"member": "ZnH(NEtMe)", "ωB97M-V": 81.4, "PBE0-D3(BJ)": 96.2, "r²SCAN-D4": 90.1, "ωB97M(2)": 85.8, "CCSD(T)": 83.4}, {"member": "SeH(NEtMe)", "ωB97M-V": 85.5, "PBE0-D3(BJ)": 98.4, "r²SCAN-D4": 90.8, "ωB97M(2)": 89.6, "CCSD(T)": 84.7}, {"member": "TeH(NEtMe)", "ωB97M-V": 80.8, "PBE0-D3(BJ)": 94.5, "r²SCAN-D4": 85.8, "ωB97M(2)": 84.9, "CCSD(T)": 80.1}], "agreement": {"margin": 4.0, "all methods": {"on_each_member's_sign": {"agree": 3, "disagree": 0}, "on_each_pair's_order": {"agree": 0, "disagree": 0, "too_close_to_tell": 3}}, "PBE0-D3(BJ) against ωB97M-V": {"on_each_member's_sign": {"agree": 3, "disagree": 0}, "on_each_pair's_order": {"agree": 0, "disagree": 0, "too_close_to_tell": 3}, "mean_difference": 13.8, "mean_absolute_difference_as_percent_of_the_mean_size": 16.7, "mean_absolute_difference_in_changes_between_members_as_percent_of_their_mean_size": null}, "r²SCAN-D4 against ωB97M-V": {"on_each_member's_sign": {"agree": 3, "disagree": 0}, "on_each_pair's_order": {"agree": 1, "disagree": 0, "too_close_to_tell": 2}, "mean_difference": 6.33, "mean_absolute_difference_as_percent_of_the_mean_size": 7.7, "mean_absolute_difference_in_changes_between_members_as_percent_of_their_mean_size": null}, "ωB97M(2) against ωB97M-V": {"on_each_member's_sign": {"agree": 3, "disagree": 0}, "on_each_pair's_order": {"agree": 1, "disagree": 0, "too_close_to_tell": 2}, "mean_difference": 4.2, "mean_absolute_difference_as_percent_of_the_mean_size": 5.1, "mean_absolute_difference_in_changes_between_members_as_percent_of_their_mean_size": null}, "CCSD(T) against ωB97M-V": {"on_each_member's_sign": {"agree": 3, "disagree": 0}, "on_each_pair's_order": {"agree": 1, "disagree": 0, "too_close_to_tell": 2}, "mean_difference": 0.167, "mean_absolute_difference_as_percent_of_the_mean_size": 1.4, "mean_absolute_difference_in_changes_between_members_as_percent_of_their_mean_size": null}}}, {"quantity": "the saddle point's enthalpy over the separate reactants at 298 K, in kJ/mol", "methods_and_checks": ["Single points, in Gaussian bases, on PBE0-D3(BJ) structures, with shared vibrational and spin–orbit terms. CCSD(T) is in a triple-zeta basis, with MP2's correction to quadruple zeta. A member may never have been made. The check that follows covers only the members that are marked as within it. A check on 9 measured activation energies (of β-hydride elimination from alkyls of B, Al and Ga, and of the decay of SiH4, Si2H6 and GeH4) missed its marks, as only 5 gave a saddle in PBE0. With ωB97M-V added for such saddles, 9 of the same cases give one, and ωB97M-V is off by a mean of 10 kJ/mol (6.3%), and most on Si2H6, whose saddle lies under its products. Its changes between like molecules are 83% off, and too few are clear for a verdict."], "members": [{"member": "ZnH(NEtMe)", "ωB97M-V": 270.2, "PBE0-D3(BJ)": 260.8, "r²SCAN-D4": 258.0, "ωB97M(2)": 272.2, "CCSD(T)": 267.9}, {"member": "SeH(NEtMe)", "ωB97M-V": 281.2, "PBE0-D3(BJ)": 258.5, "r²SCAN-D4": 238.7, "ωB97M(2)": 277.3, "CCSD(T)": 267.7}, {"member": "TeH(NEtMe)", "ωB97M-V": 275.9, "PBE0-D3(BJ)": 251.3, "r²SCAN-D4": 232.8, "ωB97M(2)": 271.3, "CCSD(T)": 261.0}], "agreement": {"margin": 4.0, "all methods": {"on_each_member's_sign": {"agree": 3, "disagree": 0}, "on_each_pair's_order": {"agree": 1, "disagree": 2}}, "PBE0-D3(BJ) against ωB97M-V": {"on_each_member's_sign": {"agree": 3, "disagree": 0}, "on_each_pair's_order": {"agree": 1, "disagree": 1, "too_close_to_tell": 1}, "mean_difference": -18.9, "mean_absolute_difference_as_percent_of_the_mean_size": 6.9, "mean_absolute_difference_in_changes_between_members_as_percent_of_their_mean_size": 138.2}, "r²SCAN-D4 against ωB97M-V": {"on_each_member's_sign": {"agree": 3, "disagree": 0}, "on_each_pair's_order": {"agree": 1, "disagree": 2}, "mean_difference": -32.6, "mean_absolute_difference_as_percent_of_the_mean_size": 11.8, "mean_absolute_difference_in_changes_between_members_as_percent_of_their_mean_size": 280.9}, "ωB97M(2) against ωB97M-V": {"on_each_member's_sign": {"agree": 3, "disagree": 0}, "on_each_pair's_order": {"agree": 2, "disagree": 0, "too_close_to_tell": 1}, "mean_difference": -2.17, "mean_absolute_difference_as_percent_of_the_mean_size": 1.3, "mean_absolute_difference_in_changes_between_members_as_percent_of_their_mean_size": 60.0}, "CCSD(T) against ωB97M-V": {"on_each_member's_sign": {"agree": 3, "disagree": 0}, "on_each_pair's_order": {"agree": 1, "disagree": 1, "too_close_to_tell": 1}, "mean_difference": -10.2, "mean_absolute_difference_as_percent_of_the_mean_size": 3.7, "mean_absolute_difference_in_changes_between_members_as_percent_of_their_mean_size": 114.5}}}]}